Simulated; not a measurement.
{"formula": "Cs2AgBiBr6", "space_group": "Fm-3m", "property": "quasiparticle band gap", "method": {"name": "G₀W₀ from r²SCAN with the DFT code's correction for the incomplete basis, without phonons or spin–orbit coupling, but for the values that name the coupling", "program": "The DFT code, with the basis correction from", "known_error": "In our tests on 29 compounds of Ag, G₀W₀ from r²SCAN with the basis correction and the self-energy's diagonal alone missed 16 measured band gaps by 0.2 eV on average (by 7% in the median) and by 0.4 at worst, and was too wide in 4 and too narrow in 12. It lay from 0.27 eV below to 0.70 eV above the 13 measured optical gaps, which excitons can lower, and differed from them by 9% in the median. Spin–orbit coupling was included in those tests. In our tests on nine simple compounds of Tl, Pb or Bi, with an extrapolated basis, G₀W₀ from r²SCAN was 0.3 eV too wide on average with spin–orbit coupling."}, "notes": ["For the gap with spin–orbit coupling, each band edge is moved as the coupling moves it in r²SCAN.", "Excitons absorb light below this gap: in our calculations on halides by 0.1 eV in a network with a narrow gap, as in PbI₂, and by 0.5 to 2.3 eV where the gap is wide or the complexes are separate, as in NaCl, LiF and Cs₂TiBr₆.", "Coordinates of k are in the reciprocal axes of the conventional cell."], "values": {"band_gap_eV": 2.83, "gap_type": "indirect", "valence_top_at": "X", "conduction_bottom_at": "L", "least_direct_gap_eV": 3.91, "least_direct_gap_at": "near k = (0.79, 0.47, 0.24)", "numerical_error_eV": 0.25, "quasiparticle_weight_at_valence_top": 0.77, "quasiparticle_weight_at_conduction_bottom": 0.79, "gap_between_the_same_states_in_r²SCAN_eV": 1.61, "gap_between_the_same_states_with_bare_exchange_eV": null, "band_gap_with_spin_orbit_eV": 2.55, "least_direct_gap_with_spin_orbit_eV": 3.17}, "measured": ["Measured: band gap 1.95 eV (double perovskite, single crystal, indirect).", "Measured: band gap 2.1 eV (double perovskite, single crystal, indirect).", "Measured: band gap 2.1 eV (double perovskite, indirect, approximate).", "Measured on Cs2AgBiBr6 (Fm-3m): smallest direct gap 2.5 eV (film, optical absorption)."], "structure": {"cell": {"a": 11.236}, "sites": [["Cs", "8c", 0.25, 0.25, 0.25], ["Ag", "4a", 0, 0, 0], ["Bi", "4b", 0.5, 0.5, 0.5], ["Br", "24e", 0.2472, 0, 0]], "relaxed_in": "r²SCAN+rVV10", "starting_structure": "a calculated one from the Materials Project"}, "ground_state": {"method": "r²SCAN+rVV10", "program": "dft", "energy_above_hull_meV_per_atom": 0, "band_gap_eV": 1.6, "band_gap_with_spin_orbit_eV": 1.32, "magnetic_order": "none"}, "notes_on_the_results": {"notes": ["G₀W₀ starts from r²SCAN without rVV10, whose gap on this structure is 1.61 eV.", "On 16 k-points, with the screening and the empty bands cut off at 100 eV, G₀W₀'s gap is an unconverged 2.39 eV between the final edge states. Extrapolating the mesh, from 8 and 16 points, changes that by +0.03 eV. The DFT code's own correction for the incomplete basis, taken from two further runs on that finer mesh, one without it and one with it and with the program's own choice of bands and screening cutoff, changes it by +0.40 eV. An edge lies between the mesh's points, where the correction is interpolated. The numerical error is about ±0.25 eV, mostly from the basis. The basis's share of that error isn't measured for this crystal, but is taken as 40% of the correction, and at least 0.25 eV.", "An edge lies at a k-point that only the coarser mesh has, so the gap with bare exchange isn't given.", "The compact d levels of Ag converge very slowly with the basis in GW, so where they form a band edge, the gap rests on the DFT code's correction for that basis, and may be off by a few tenths of an eV.", "As is usual, this G₀W₀ takes only the self-energy's diagonal, and linearises the quasiparticle equation. The weights Z are from the runs without the basis correction.", "The DFT code gives the quasiparticle levels and their correction for the basis, and our own scripts extrapolate them in k-points and interpolate them onto a denser mesh of k-points."]}, "run_times": {"this_property": ["G₀W₀@r²SCAN quasiparticle energies with their ground state, 2 runs (10 atoms, 852 bands, 100 eV screening cutoff): 26 s (2×2×2 k-mesh) and 29 s (16 k-points) on 4 vCPUs (Intel Xeon).", "r²SCAN+rVV10 single point with band energies, 2 runs (10 atoms, 3×3×3 k-mesh, bands at 1 k-point): 7 to 8 s each on 4 vCPUs (Intel Xeon).", "G₀W₀@r²SCAN quasiparticle energies without the basis correction, with their ground state (10 atoms, 16 k-points, 852 bands, 100 eV screening cutoff): 59 s on 4 vCPUs (Intel Xeon).", "G₀W₀@r²SCAN quasiparticle energies with the basis correction, with their ground state (10 atoms, 16 k-points, 459 bands, 101 eV screening cutoff): 40 s on 4 vCPUs (Intel Xeon).", "r²SCAN single point, 2 runs (10 atoms): 8 s (3×3×3 k-mesh) and 18 s (5×5×5 k-mesh) on 4 vCPUs.", "r²SCAN single point with band energies, 5 runs (10 atoms, 3×3×3 k-mesh): from 9 s to 20 s (both of those: bands at 15 k-points) on 4 vCPUs, summing to 64 s.", "r²SCAN+SOC single point with band energies (10 atoms, 3×3×3 k-mesh, with a search for the band edges over many further k-points): 9 s on 16 vCPUs (AMD EPYC).", "r²SCAN single point with band energies (10 atoms, 3×3×3 k-mesh, bands at 1 k-point): 16 s on 4 vCPUs (Intel Xeon).", "Together these used 21 vCPU-minutes."]}}